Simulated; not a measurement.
{"formula": "PuHIBr", "space_group": "R3m", "property": "orbital make-up of the electronic states", "method": {"name": "r²SCAN+rVV10, with Löwdin's projections of the states", "program": "our DFT code", "known_error": "In our tests on 61 crystals, our DFT code and VASP agreed within 0.05 eV on a centre and 1 point on a share nine times in ten, but another choice of orbitals often changes a share by 10 to 60% of itself, and typically moves a centre by 0.1 eV, or by 0.3 for an early metal's d and 0.7 for a metal's p."}, "notes": ["Our DFT code projects the states on free atoms' orbitals, made orthogonal by Löwdin's method, and our own script averages over energy, so counts and shares are approximate.", "A shell's centre is the mean energy of the middle 80% of its filled states, over all its element's atoms, and its marks are the means around their 10% and 90% points. Its count includes its share of the bonds, so a formally empty shell has one too.", "Energies are from the valence-band top, and states are counted down to −12 eV, or −17 for Pu 6d, I 5p and Br 4p. A shell may have gaps between its marks, so its centre is a mean and needn't be a level. Weight in a distant band can pull a mark far out, and the centre too.", "In reality the 5f states of Pu are much changed by spin–orbit coupling and by correlation, which are left out, so their figures are only a rough guide.", "The shares of the highest filled and the lowest empty state are means over any states that are degenerate with them. Those within 0.3 eV can differ, since a flatter band nearby can outweigh that state.", "The rest of the states lies in shells that aren't named, such as most elements' outer s, or in no orbital, as between the atoms. Most metals' empty p shells aren't projected on, so their neighbours' counts and shares take in part of that weight.", "The d shell of Pu is wide enough to take in part of the neighbours' states, so its weight in the filled states can be too high.", "These states are calculated without spin–orbit coupling, which would split Br 4p and I 5p.", "The remaining notes are on the crystal's structure and ground state.", "A partly filled 5f shell has several states in r²SCAN, and a calculation can end in one that is up to 0.1 eV per atom above the lowest, with another gap and another ranking of the magnetic orders.", "r²SCAN puts the filled 5f levels of plutonium too high and the empty ones too low, so the real gap may be much wider than r²SCAN's, as it was by 1.5 to 2 eV in our tests of three dioxides. Spin–orbit coupling, which is left out, splits the 5f bands of plutonium, and may change the band gap markedly.", "r²SCAN+rVV10 can choose the wrong magnetic order, or give one to a crystal that really has none."], "caution": "The crystal's structure or ground state is in some doubt; see the notes after the results.", "structure": {"cell": {"a": 4.004, "c": 22.112}, "sites": [["Pu", "3a", 0, 0, 0], ["H", "3a", 0, 0, 0.3315], ["I", "3a", 0, 0, 0.5681], ["Br", "3a", 0, 0, 0.7527]], "relaxed_in": "r²SCAN+rVV10", "starting_structure": "a calculated one from the Alexandria database"}, "values": {"filled_shells": {"Pu 6d": {"electrons_per_atom": 2.1, "centre_eV": null, "lower_mark_eV": null, "upper_mark_eV": -2.0}, "Pu 5f": {"electrons_per_atom": 5.3, "centre_eV": -0.84, "lower_mark_eV": -2.1, "upper_mark_eV": 0.0}, "H 1s": {"electrons_per_atom": 1.1, "centre_eV": -3.41, "lower_mark_eV": -5.2, "upper_mark_eV": -2.1}, "I 5p": {"electrons_per_atom": 5.1, "centre_eV": -2.64, "lower_mark_eV": -4.2, "upper_mark_eV": -1.6}, "Br 4p": {"electrons_per_atom": 5.2, "centre_eV": -3.6, "lower_mark_eV": -4.7, "upper_mark_eV": -2.6}}, "shares_within_0.3_eV_of_the_valence_band_top_percent": {"Pu 5f": 91, "Pu 6d": 3, "I 5p": 3, "Br 4p": 2, "H 1s": 1, "the rest": 1}, "shares_within_0.3_eV_of_the_conduction_band_bottom_percent": {"Pu 5f": 90, "Pu 6d": 4, "Br 4p": 2, "I 5p": 2, "H 1s": 1, "the rest": 1}, "shares_of_the_highest_filled_state_percent": {"Pu 5f": 84, "Pu 6d": 6, "I 5p": 5, "Br 4p": 3, "H 1s": 1, "the rest": 1}, "shares_of_the_lowest_empty_state_percent": {"Pu 5f": 90, "Pu 6d": 5, "Br 4p": 3, "I 5p": 1, "the rest": 1}}, "ground_state": {"method": "r²SCAN+rVV10", "program": "our DFT code", "energy_above_hull_meV_per_atom": 3, "magnetic_order": "antiferromagnetic"}, "notes_on_the_results": {"notes": ["Part of Pu 6d lies far down, among the s bands, which pull its lower mark down to −12.7 eV, and can pull its centre too, which comes out at −4.28 eV, so neither is given as a value.", "The remaining notes are on the crystal's structure and ground state.", "The ground state's moments on plutonium are the spins alone, without the orbital moments that spin–orbit coupling brings. The real moments on plutonium, and their order, may be quite different, or they may vanish.", "In its magnetic order, a distortion strains the crystal by up to 0.2% and shifts atoms by up to 0.01 Å, which is averaged out in the structure that is given."]}, "run_times": {"this_property": ["Our DFT code, r²SCAN+rVV10 single point with density of states (8 atoms, 256 k-points, 1,456-point k-mesh for the density of states, spin-polarised): 84 s on 16 vCPUs (Intel Xeon)."]}}